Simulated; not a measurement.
{"formula": "SrSnSeS", "space_group": "Pmm2", "property": "spin–orbit splittings at the band edges", "method": {"name": "r²SCAN with spin–orbit coupling", "program": "dft", "known_error": "In our tests on 11 semiconductors with no atom heavier than tellurium, r²SCAN's split-off energies were typically 5% under the measured ones (in Carrier and Wei, arXiv:cond-mat/0403409), while its gaps are usually too narrow, and its spin splittings have had only one test against measurement (Sakano et al., arXiv:1205.3005)."}, "notes": ["The bands, and so the gap, were made self-consistent with spin–orbit coupling, with no atom moved.", "Coordinates of k are in the reciprocal axes of the conventional cell.", "The remaining notes are on the crystal's structure and ground state.", "With spin–orbit coupling a gap in r²SCAN+rVV10 is usually too narrow, so it needn't be nearer the real one than the gap without."], "caution": "The crystal's structure or ground state is in some doubt; see the notes after the results.", "values": {"r²SCAN_gap_without_the_coupling_eV": 0.44, "r²SCAN_gap_with_the_coupling_eV": 0.32, "valence_top_at": "near k = (0.05, 0.5, 0.5)", "conduction_bottom_at": "near k = (0.05, 0.5, 0.5)", "valence_spin_splitting_meV": 19, "conduction_spin_splitting_meV": 160}, "structure": {"cell": {"a": 4.229, "b": 5.996, "c": 4.424}, "sites": [["Sr", "1a", 0, 0, 0], ["Sn", "1d", 0.5, 0.5, 0.464], ["Se", "1c", 0.5, 0, 0.4959], ["S", "1b", 0, 0.5, 0.0785]], "relaxed_in": "r²SCAN+rVV10", "starting_structure": "a calculated one from the Alexandria database"}, "ground_state": {"method": "r²SCAN+rVV10", "program": "dft", "energy_above_hull_meV_per_atom": 61, "magnetic_order": "none"}, "notes_on_the_results": {"notes": ["Without the coupling, neither edge is a threefold level that lies clear of the other bands, so no split-off energy is given.", "Spins at the valence edge: the band's two branches lie 19 meV apart. The edge lies 0.077 Å⁻¹ from the zone-boundary point k = (0, 0.5, 0.5), where time reversal makes them meet, and 47 meV higher than the band there. That is more than the splitting, so the edge has been moved by something else, and no linear coefficient describes it. Close to that point the band's branches part by 2αk, with α of 0.77 eV Å along [0 1 0], 0.11 along [1 0 0], and next to nothing at right angles to both, which doesn't count as the edge's.", "Spins at the conduction edge: the band's two branches lie 158 meV apart. The edge lies 0.077 Å⁻¹ from the zone-boundary point k = (0, 0.5, 0.5), where time reversal makes them meet, and 94 meV lower than the band there. The mean of the two branches is lower at the edge too, and without the coupling the edge already lies 0.06 Å⁻¹ from that point. So it has been moved by something besides the splitting, and no linear coefficient describes it. Close to that point the band's branches part by 2αk, with α of 1.89 eV Å along [0 1 0], 1.17 along [1 0 0], and next to nothing at right angles to both, which doesn't count as the edge's.", "The remaining notes are on the crystal's structure and ground state.", "In r²SCAN+rVV10, a gap as narrow as this crystal's is often half the real one, or less."]}, "run_times": {"this_property": ["r²SCAN single point, 2 runs (4 atoms): 6 s (90 k-points) and 9 s (350 k-points) on 4 vCPUs (AMD EPYC).", "r²SCAN single point with band energies, 4 runs (4 atoms, 200 k-points): from 8 s (bands at 34 k-points) to 14 s (bands at 206 k-points) on 4 vCPUs (AMD EPYC), summing to 43 s.", "r²SCAN+SOC single point with band energies (4 atoms, 144 k-points, with a search for the band edges over many further k-points): 14 s on 16 vCPUs (AMD EPYC).", "Together these used 7.6 vCPU-minutes."]}}